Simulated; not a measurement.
{"formula": "La5Ru2Pt2", "space_group": "Cmce", "property": "plasma frequency and Fermi velocity", "method": {"name": "r²SCAN", "program": "The DFT code and BoltzTraP2 26.3.1", "known_error": "In our tests on 28 metals, its plasma frequencies missed the measured ones by 13% in the median and were mostly too high, most of all in the magnets Fe and FeSn, at 1.7 and 2.6 times the measured."}, "notes": ["BoltzTraP2 interpolated the bands from 538 irreducible k-points. The sums over the Fermi surface are at 300 K, without spin–orbit coupling. The plasma frequency is Drude's, unscreened. All electrons are taken to have one mean free path λ, which isn't calculated. Correlations that make electrons heavier are left out."], "structure": {"cell": {"a": 15.045, "b": 7.834, "c": 7.78}, "sites": [["La", "4a", 0, 0, 0], ["La", "16g", 0.1325, 0.1719, 0.3335], ["Ru", "8f", 0, 0.1375, 0.6354], ["Pt", "8d", 0.2069, 0, 0]], "relaxed_in": "r²SCAN", "starting_structure": "a calculated one from the Alexandria database"}, "values": {"plasma_frequency_eV": 2.23, "rms_fermi_velocity_1e5_m_per_s": 2.67, "resistivity_times_mean_free_path_1e-16_ohm_m2": 29.1, "lowest_plasma_frequency_eV": 2.12, "highest_plasma_frequency_eV": 2.33, "resistivity_times_mean_free_path_along_best_axis_1e-16_ohm_m2": 26.7, "resistivity_times_mean_free_path_along_worst_axis_1e-16_ohm_m2": 31.1}, "ground_state": {"method": "r²SCAN", "program": "dft", "energy_above_hull_meV_per_atom": 66, "magnetic_order": "none"}, "notes_on_the_results": {"notes": ["The plasma frequency is 2.33 eV along a, 2.22 along b and 2.12 along c, with a root mean square of 2.23. On their own k-mesh, these sums have 0.68 states per eV and atom at the Fermi level.", "The resistivity times λ is 26.7 × 10⁻¹⁶ Ω m² along a, 29.9 along b and 31.1 along c, with a harmonic mean of 29.1."]}, "run_times": {"this_property": ["r²SCAN single point with band energies, 7 runs (18 atoms, 96 k-points): from 13 s (bands at 39 k-points) to 64 s (bands at 320 k-points) on 16 vCPUs, summing to 4.6 min.", "BoltzTraP2, band interpolation and Boltzmann transport, 4 runs (18 atoms): from 3 s (9 bands, 39 irreducible k-points) to 3 s (10 bands, 538 irreducible k-points) on 4 vCPUs (Intel Xeon), summing to 12 s.", "Together these used 74 vCPU-minutes."]}}